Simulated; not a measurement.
{"formula": "Ba2CeMoO6", "space_group": "I4/m", "property": "electric field gradients and quadrupole couplings", "method": {"name": "r²SCAN+U (U = 1 eV on Ce and 2.7 eV on Mo)", "program": "dft", "known_error": "In our tests on 74 crystals, none a known magnet or with a U, 83 quadrupole couplings lay typically 10% from the measured ones, but small ones can be far off, and in four salts with nearly degenerate d orbitals Fe's Mössbauer splittings were mostly 1.6 to 3 times too large."}, "notes": ["The gradients are for atoms at rest. Vzz is the tensor's principal value of largest size. A coupling is the size of eQVzz/h, for the isotope's tabulated quadrupole moment Q (Stone, IAEA, INDC(NDS)-0833, 2021). A site's number counts its element's sites in the structure's order.", "Spin–orbit coupling is left out, which can move the gradients at and beside Ce. In our tests it moved some heavy elements' by next to nothing, and Bi's in Bi₂Se₃ by over half.", "The gradients are those of the magnetic state, whose order, uneven filling of the orbitals or slight distortion can give a site a gradient or an asymmetry that the structure's symmetry forbids. Where it makes a site's atoms differ, the largest is given. An NQR line leaves out the hyperfine field of that order, which would split it.", "The remaining notes are on the crystal's structure and ground state.", "The gap in r²SCAN+U may be too narrow, but a U on Mo or W can also open a gap in a crystal that is really a metal.", "r²SCAN+U can choose the wrong magnetic order, or give one to a crystal that really has none."], "caution": "The crystal's structure or ground state is in some doubt; see the notes after the results.", "values": {"sites": {"Ba": {"Vzz_1e21_V_per_m2": -2.96, "asymmetry": 0.0, "isotope": "137Ba", "quadrupole_coupling_size_MHz": 16.9, "highest_NQR_line_MHz": 8.46}, "Ce": {"Vzz_1e21_V_per_m2": null}, "Mo": {"Vzz_1e21_V_per_m2": -9.48, "asymmetry": 0.0, "isotope": "95Mo", "quadrupole_coupling_size_MHz": 5.04, "highest_NQR_line_MHz": 1.51}, "O1": {"Vzz_1e21_V_per_m2": 1.95, "asymmetry": 0.0, "Vzz_axis": "along c (along its bonds to Ce and Mo)", "isotope": "17O", "quadrupole_coupling_size_MHz": 1.2, "highest_NQR_line_MHz": 0.361}, "O2": {"Vzz_1e21_V_per_m2": -1.84, "asymmetry": 0.46, "Vzz_axis": "along c", "isotope": "17O", "quadrupole_coupling_size_MHz": 1.14, "highest_NQR_line_MHz": 0.329}}}, "structure": {"cell": {"a": 5.975, "c": 8.633}, "sites": [["Ba", "4d", 0, 0.5, 0.25], ["Ce", "2a", 0, 0, 0], ["Mo", "2b", 0, 0, 0.5], ["O", "4e", 0, 0, 0.2561], ["O", "8h", 0.2298, 0.2988, 0]], "relaxed_in": "r²SCAN+U (U = 1 eV on Ce and 2.7 eV on Mo)", "starting_structure": "a calculated one, made by putting other elements into a structure from the Materials Project or the Crystallography Open Database and relaxing it with the learned potential PET-OMat"}, "ground_state": {"method": "r²SCAN+U", "program": "dft", "energy_above_hull_meV_per_atom": 8, "magnetic_order": "antiferromagnetic"}, "notes_on_the_results": {"notes": ["In 10²¹ V/m², Vzz comes out as −5.35 (asymmetry 0.00) at Ce. That isn't given as a value, since the f shell may be partly filled, and this calculation can't be relied on for which of its orbitals are filled.", "By Löwdin's projections, O1's p orbital along the axis of Vzz holds 1.58 electrons, and the two across it 1.67 each on average; O2's p orbital along the axis of Vzz holds 1.69 electrons, and the two across it 1.62 each on average. These counts move charge from anions to cations, so they compare only between sites with like neighbours, and to about 0.03 electron. In our tests an imbalance of under 0.2 electron followed the gradient poorly.", "The remaining notes are on the crystal's structure and ground state.", "The crystal's relaxation began in space group P-1 with 10 atoms in the primitive cell, and ended within 0.03 Å of the higher symmetry of space group I4/m.", "The electrons with a U may settle in several states, and this is the lowest that a search found in this cell."]}, "run_times": {"this_property": ["r²SCAN+U single point with electric field gradients (20 atoms, 126 k-points, spin-polarised): 1.8 min on 16 vCPUs (Intel Xeon).", "r²SCAN+U single point (20 atoms, 126 k-points, spin-polarised): 84 s on 16 vCPUs (Intel Xeon).", "Together these used 51 vCPU-minutes."]}}